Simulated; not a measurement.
{"formula": "CrNpF6", "space_group": "R-3", "property": "magnetic ground state among collinear orders", "method": {"name": "r²SCAN+U (U = 1 eV on Cr)", "program": "dft", "known_error": "On oxides and halides with a U in our tests, it told rightly whether a magnet has a net moment or is an antiferromagnet in 158 of 184, missed measured ordered moments by 0.3 μB on average, and gave an order to 10 of 11 that really have none."}, "notes": ["The moments are spins alone, and a site's is that within a sphere whose radius is about 0.4 of its atom's shortest bond.", "The values with spin–orbit coupling rest on a further run, with no atom moved and the spins started along c. All the others leave it out. A small change in an actinide's spin doesn't show that the coupling matters little.", "A partly filled 5f shell has several states in r²SCAN, and a calculation can end in one that is up to 0.1 eV per atom above the lowest, with another gap and another ranking of the magnetic orders. An order of the 5f electrons can distort a crystal far more here than it really does: in our tests it strained a cubic one by 3.5%.", "The moments on neptunium are the spins alone, without the orbital moment, which opposes the spin and is usually as large or larger. The real moments on neptunium, and their order, may be quite different, or they may vanish.", "r²SCAN puts the filled 5f levels of neptunium too high and the empty ones too low, so the real gap may be much wider than r²SCAN's, as it was by 1.5 to 2 eV in our tests of three dioxides.", "With spin–orbit coupling a gap in r²SCAN+U is usually too narrow, so it needn't be nearer the real one than the gap without."], "caution": "Some of these results are doubtful; see the notes after them.", "values": {"magnetic_order": "ferromagnetic", "kind_of_order_is_decided_in_this_method": false, "net_moment_μB_per_formula_unit": 7.0, "magnetisation_T": 0.68, "site_moments_μB": {"Cr": 2.47, "Np": 3.41}, "with_spin_orbit": {"sizes_of_spin_moments_μB": {"Cr": 2.48, "Np": 3.28}, "net_spin_moment_μB_per_formula_unit": 6.88}, "without_it_on_the_same_k_points": {"sizes_of_spin_moments_μB": {"Cr": 2.47, "Np": 3.41}, "net_spin_moment_μB_per_formula_unit": 7.0}}, "structure": {"cell": {"a": 5.237, "c": 15.214}, "sites": [["Cr", "3a", 0, 0, 0], ["Np", "3b", 0, 0, 0.5], ["F", "18f", 0.002, 0.296, 0.0748]], "relaxed_in": "r²SCAN+U (U = 1 eV on Cr)", "starting_structure": "a calculated one from the Alexandria database"}, "ground_state": {"method": "r²SCAN+U", "program": "dft", "energy_above_hull_meV_per_atom": 87}, "notes_on_the_results": {"notes": ["Opposed spins lay about as low or lower in the rougher runs, and that order may not have been relaxed in the structure by which parallel spins then gained, so the kind of order isn't decided.", "By their coarse meshes of k-points, the list's energies can be several meV off.", "The runs in the list of orders had another structure, spin state or filling of the orbitals than the ground state, so their energies don't measure the coupling of its spins.", "The crystal's relaxation began in space group C2/m with 8 atoms in the primitive cell, and didn't keep that symmetry, though it ended within 0.03 Å of some that it had lacked.", "This is the lowest state found from 20 collinear starts. The list's distances and energies, per Cr or Np atom, are from rougher runs with fewer k-points, on one structure from earlier in the search, far from the final one. With the two compared states relaxed and with the full k-points, the best other state lies 6.6 meV per Cr or Np atom higher. The list leaves out further states, from +6.3 up.", "Parallel spins gain 36 meV per Cr or Np atom by a distortion that changes the crystal's symmetry, to which an opposed order led, and the comparison allows for that. Much of that gain may come from another filling of the f orbitals, and not from the atoms' moves."]}}